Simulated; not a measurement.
{"step": "Rh(cyclo[C(CHCH3)CHCHCHCH])(chd)* → Rh(chd)* + cyclo[C(CHCH3)CHCHCHCH]*", "abbreviations": {"chd": "1,3-cyclohexadiene, C6H8"}, "face": "Rh(111)", "about": "Part of a network of reactions for the thermal atomic layer deposition of Rh on itself. The slab was cut from the crystal at rev-vdW-DF2's lattice (a = 3.811 Å), and is 6.6 Å thick, with its lowest 50% of atoms held. In rev-vdW-DF2's tests of this slab with Cl, CO and an adatom, a finer k-mesh than the energies' moved an energy of adsorption by up to 0.01 eV (0.6%), a wider cell (where the site was the same) by 0.04 eV (2.1%), and more held layers by 0.06 eV (3.0%), where the percentages are of those energies' mean size. The clean slab has no moment in rev-vdW-DF2, but r²SCAN+rVV10 has a magnetic state that is 3 meV an atom lower, which isn't used.", "method": "Plane-wave PAW DFT in our DFT code. rev-vdW-DF2 made the structures and vibrations, from starts that learned potentials proposed, and r²SCAN+rVV10, optB88-vdW and RPBE are single points on those structures. optB88-vdW is close kin to rev-vdW-DF2, so their agreement shows little, and RPBE has no dispersion, so it binds large fragments too weakly. A star marks what is adsorbed. Each fragment is alone in its cell on a clean face, where a film that grows is crowded and rough. Energies are electronic, with no zero-point energy unless they say so. The slab is Rh100, with its lowest 50 atoms held, in a cell of 1.57 nm² by 25 Å, with a dipole correction. Its k-mesh is 2×2 shifted for structures and 3×3 for energies, which are extrapolated from a Gaussian smearing of 0.2 eV. Each energy had a search for lower electronic states. rev-vdW-DF2's also tested for a magnet, and the other methods have spin only where it found one. Wavenumbers are with the slab held still, so by the reduced mass the stretch of a bond to one of its atoms is too low, by up to about half where that atom is much the lighter. Reactants and products are each at their lowest found, and apart, from runs that aren't among those timed here. Atoms count as bonded within 1.22 times the sum of their covalent radii plus 0.1 Å, and hollows of different stacking aren't told apart.", "search": "The learned potential PET-MAD began 32 scans, and refined the lowest, which it also tried at 24 other places. Another learned potential climbed from 32 copies of the lowest tops. A second search began from a low pose of Rh(cyclo[C(CHCH3)CHCHCHCH])(chd)* that DFT had relaxed. DFT tried 3 of the lowest paths, and a lower one may exist. Moves between sites and conformers are taken to be faster than the step. One calculator jumped between all these structures, which is the likely cause of any warning on its trajectory's energy.", "known_errors": ["Against 15 barriers of small molecules on Ru, Rh, Ir and NiAl, derived from measurements (three are those of functionals that match molecular beams, one of them RPBE), the mean absolute error was 0.41 eV (46% of the mean size) in rev-vdW-DF2, 0.50 (55%) in r²SCAN+rVV10, 0.35 (39%) in optB88-vdW and 0.16 (18%) in RPBE. On average rev-vdW-DF2 put the 7 from the gas 0.56 eV (77%) too low, the 5 splittings on the surface 0.29 eV (31%) too low and the 3 recombinations 0.28 eV (22%) too high. In rev-vdW-DF2, 29 differences between them of over 0.2 eV (0.87 on average) were 58% off, and 86% had the right sign. So rev-vdW-DF2 missed our pass mark (0.2 eV and 25%, with differences under 50% off and 85% right in sign). RPBE met it. Trends between faces are barely tested. No measured case had a halogen, a precursor or a large ligand, or was on Mo or a silicide.", "In all 26 whole reactions that were checked against tabulated enthalpies (of metal halides, carbonyls and RuO₄), all four methods put the way from the gaseous precursor to the film too far uphill, by a mean 1.6 to 1.9 eV a molecule (47% to 57% of the mean size). Their spread doesn't show this error, and how it's shared among the steps is unknown.", "A random 162 steps were searched again on PET-MAD alone, about three times as hard and from another seed. In rev-vdW-DF2 its top was over 0.1 eV lower (about 14% of a typical barrier) in 24, and that much higher in 11. Only 10 of the lower ones were converged saddles that lead to the products, and those were at most 0.5 eV lower.", "As a test of the program alone, VASP made r²SCAN+rVV10 single points on the same structures for 1099 steps of smaller fragments without spin. Its barriers differed from our DFT code's by a mean 0.004 eV (0.6% of their mean size), and by at most 0.03."], "outcome": "The top is a saddle that was converged on DFT's forces, with a negative curvature along its mode. DFT relaxations from its two sides gave the structures before and after it. Those could stop at 0.05 eV/Å, so either may be a shelf and no true minimum.", "top_above_the_reactants_eV": {"rev-vdW-DF2": 0.61, "r²SCAN+rVV10": 0.6, "optB88-vdW": 0.62, "RPBE": 0.57, "range": "0.05 eV, 8% of their mean size (0.02 eV without RPBE)"}, "reaction_energy_eV": {"rev-vdW-DF2": -0.38, "r²SCAN+rVV10": -0.34, "optB88-vdW": -0.37, "RPBE": -1.04, "range": "0.70 eV, 131% of their mean size (0.04 eV without RPBE)", "signs": "agree"}, "rates": {"about": "By transition-state theory, at kT/h over the highest in free energy of the top and the two sides, with no tunnelling, diffusion or count of equivalent paths. Where two fragments meet, a constant is per site, and is to be multiplied by both coverages. The adsorbate's atoms vibrate harmonically on a rigid slab, with imaginary modes and those under 50 cm⁻¹ raised to that, which understates the entropy of what is loosely bound.", "°C": [200, 300, 400], "forward": {"rev-vdW-DF2_zero_point_change_to_the_top_eV": -0.02, "rev-vdW-DF2_prefactor_over_the_top_at_300_°C_per_s": "1.6e+13", "log10_rate_constant_per_s": {"rev-vdW-DF2": [6.9, 8.1, 8.9], "r²SCAN+rVV10": [6.9, 8.1, 8.9], "optB88-vdW": [6.8, 8.0, 8.8], "RPBE": [7.3, 8.4, 9.1], "range": [0.5, 0.4, 0.3], "range_without_RPBE": [0.1, 0.1, 0.1]}}, "backward": {"rev-vdW-DF2_zero_point_change_to_the_top_eV": -0.07, "rev-vdW-DF2_prefactor_over_the_top_at_300_°C_per_s": "4.4e+11", "log10_rate_constant_per_s": {"rev-vdW-DF2": [1.9, 3.6, 4.8], "r²SCAN+rVV10": [2.3, 4.0, 5.1], "optB88-vdW": [1.9, 3.6, 4.8], "RPBE": [-4.8, -1.9, 0.1], "range": [7.1, 5.9, 5.0], "range_without_RPBE": [0.4, 0.4, 0.3]}}}, "in_rev-vdW-DF2": {"apart": {"Rh(cyclo[C(CHCH3)CHCHCHCH])(chd)*": "Rh to 3 Rh; C to 1 Rh (×7)", "Rh(chd)*": "Rh to 3 Rh", "cyclo[C(CHCH3)CHCHCHCH]*": "C to 1 Rh (×5)"}, "along_the_path": {"before": {"eV_against_the_top_on_the_structures_mesh": -0.6, "parting_Rh1–C11_Å": 2.28, "bonded": "Rh to 3 Rh; C to 1 Rh (×8)"}, "top": {"eV_against_the_top_on_the_structures_mesh": 0.0, "parting_Rh1–C11_Å": 3.06, "bonded": "Rh to 3 Rh; C to 1 Rh (×8)"}, "after": {"eV_against_the_top_on_the_structures_mesh": -0.22, "parting_Rh1–C11_Å": 3.54, "bonded": "Rh to 3 Rh; C to 1 Rh (×8)"}}, "at_the_top": {"bonds_to_the_slab_Å": {"Rh1–Rh(s)": [2.52, 2.55, 2.6], "C6–Rh(s)": [2.19], "C8–Rh(s)": [2.15], "C9–Rh(s)": [2.13], "C11–Rh(s)": [2.37], "C13–Rh(s)": [2.15], "C15–Rh(s)": [2.44], "C17–Rh(s)": [2.19], "C29–Rh(s)": [2.19]}, "own_bonds_Å": {"C2–C6": 1.5, "C6–C8": 1.42, "C8–C9": 1.49, "C9–C11": 1.47, "C11–C13": 1.44, "C8–C15": 1.46, "C13–C15": 1.44, "Rh1–C19": 2.13, "C17–C19": 1.47, "Rh1–C21": 2.11, "C19–C21": 1.42, "C21–C23": 1.51, "C23–C26": 1.53, "C17–C29": 1.42, "C26–C29": 1.51}, "bader_charge_e": -0.18, "bader_charges_e": {"Rh1": 0.14, "C2": 0.03, "C6": -0.06, "C8": -0.07, "C9": -0.08, "C11": -0.11, "C13": -0.08, "C15": -0.1, "C17": -0.07, "C19": -0.07, "C21": -0.1, "C23": 0.04, "C26": 0.04, "C29": -0.09}, "work_function_eV": {"clean": 5.42, "with_it": 4.15}, "d_band_centre_of_the_bonded_atoms_when_clean_eV": -1.77, "largest_move_of_a_slab_atom_Å": 0.32, "wavenumbers_cm-1": "80i 64 68 81 90 94 115 158 172 176 191 206 222 244 248 277 325 332 374 392 408 440 503 530 545 550 597 632 699 702 718 745 759 786 791 806 848 854 856 862 866 897 924 945 959 960 990 995 1015 1027 1054 1063 1111 1133 1157 1158 1210 1216 1231 1277 1294 1308 1324 1325 1340 1349 1349 1389 1397 1407 1413 1427 1438 1463 2834 2860 2862 2897 2902 2950 2959 2966 2982 2986 2991 3000 3008 3012 3040 3098", "structure_Å": "Rh1 0.00 0.00 2.02; C2 1.43 -7.19 3.01; H3 0.88 -8.12 2.81; H4 1.41 -7.01 4.10; H5 2.48 -7.34 2.71; C6 0.80 -6.03 2.30; H7 -0.29 -5.96 2.44; C8 1.44 -4.77 2.15; C9 0.74 -3.45 2.11; H10 -0.18 -3.32 2.70; C11 1.81 -2.45 2.18; H12 1.66 -1.41 2.52; C13 3.10 -3.10 2.26; H14 4.02 -2.62 2.58; C15 2.88 -4.52 2.17; H16 3.63 -5.26 2.46; C17 -2.35 1.96 2.41; H18 -2.31 3.05 2.40; C19 -1.25 1.31 3.14; H20 -0.53 1.99 3.61; C21 -1.38 -0.02 3.62; H22 -0.78 -0.30 4.50; C23 -2.62 -0.84 3.36; H24 -2.83 -1.50 4.23; H25 -2.46 -1.52 2.50; C26 -3.86 0.02 3.08; H27 -4.29 0.36 4.04; H28 -4.64 -0.59 2.59; C29 -3.61 1.30 2.30; H30 -4.49 1.95 2.26; Rh(s) -1.32 -0.89 0.03; Rh(s) 1.41 -0.87 0.02; Rh(s) 0.02 1.51 0.00; Rh(s) 1.30 -5.64 0.20; Rh(s) 0.02 -3.23 0.11; Rh(s) 2.78 -3.17 0.14; Rh(s) -2.70 1.43 0.32"}}, "notes": ["Whatever has over nine atoms other than H is in a wider cell than the rest. Each energy is taken against its own cell's clean slab."], "doubts": ["Some of these results are doubtful; see the notes after them."], "notes_on_the_results": {"doubts": ["Rh(cyclo[C(CHCH3)CHCHCHCH])(chd)* has a ring that lies on the slab, and holds its Rh by only one carbon, so it's well on the way to splitting."]}, "run_times": ["a search for a fragment's poses with the learned potential PET-MAD (130 atoms): 1,679 s on 16 vCPUs (AMD EPYC).", "a search for a step's saddles with the learned potential PET-MAD, 2 runs (130 atoms): 3,694 to 3,941 s each on 16 vCPUs (AMD EPYC).", "rev-vdW-DF2 search for a saddle and its ends in our DFT code, with the learned potential PET-MAD choosing the steps, 3 runs (130 atoms): 1,175 to 5,325 s each on 16 vCPUs (AMD EPYC).", "rev-vdW-DF2 relaxation of a slab in our DFT code (100 atoms): 59 s on 16 vCPUs (AMD EPYC).", "rev-vdW-DF2 single point on a slab in our DFT code, with a search for lower electronic states, 3 runs (100 to 130 atoms): 37 to 1,104 s each on 16 vCPUs (AMD EPYC).", "r²SCAN+rVV10 single point on a slab in our DFT code, with a search for lower electronic states, 2 runs (100 to 130 atoms): 352 to 571 s each on 16 vCPUs (AMD EPYC).", "optB88-vdW single point on a slab in our DFT code, with a search for lower electronic states, 2 runs (100 to 130 atoms): 75 to 368 s each on 16 vCPUs (AMD EPYC, Intel Xeon).", "RPBE single point on a slab in our DFT code, with a search for lower electronic states, 2 runs (100 to 130 atoms): 57 to 328 s each on 16 vCPUs (AMD EPYC, Intel Xeon).", "searches for saddles and their ends with a learned potential, and not DFT (130 atoms): 23 s on one shared H100.", "rev-vdW-DF2 relaxation of a held top in our DFT code, with the learned potential PET-MAD choosing the steps (130 atoms): 231 s on 16 vCPUs (Intel Xeon).", "rev-vdW-DF2 force constants of an adsorbate by finite differences in our DFT code, 5 runs (130 atoms): 1,220 to 2,811 s each on 16 vCPUs (AMD EPYC, Intel Xeon)."]}